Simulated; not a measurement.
{"material": "PbHf₀.₇₅Ge₀.₂₅O₃/BaTiO₃ on KTa₀.₇₅Nb₀.₂₅O₃(001)", "family": "junctions of perovskite oxides", "design": {"substrate": "KTa0.75Nb0.25O3", "face": "001", "first": "PbHf0.75Ge0.25O3", "second": "BaTiO3"}, "junction": "PbHf₀.₇₅Ge₀.₂₅O₃/BaTiO₃ on KTa₀.₇₅Nb₀.₂₅O₃(001)", "structure": "perovskite", "substrate": "KTa₀.₇₅Nb₀.₂₅O₃", "face": "(001)", "method": {"program": "dft", "version": "0.2.0 for most permittivities and relaxations of superlattices", "settings": "PAW at 520 eV. Each layer is relaxed in r²SCAN as a strained bulk crystal. Its band edges are those of a dielectric-dependent hybrid, which is PBE0 with its share of exact exchange set once to the inverse of the layer's electronic permittivity in r²SCAN. r²SCAN adds the shifts from a finer k-mesh and from spin–orbit coupling. The potentials at the atoms of an r²SCAN superlattice line up the two layers, whose middles are held while the interfaces relax, and the barriers are the mean of its two interfaces'."}, "check_against_measurements": {"summary": "The barrier for holes was compared with five measured junctions (Schafranek et al., 2011; Treske et al., 2015; Baniecki et al., 2017; Kim et al., 2019; Hoffmann et al., 2026), which are too few for a verdict. Two of the five are photoemission values that their authors think 0.3 and 0.4 eV too small, and two more junctions were left out since laboratories disagree. Its mean error was 0.58 eV in a value, more than the measured values' mean size of 0.34 eV, and 0.43 eV in a change between two junctions, which beats predicting no change (0.73 eV) only through one of the five. Two barriers calculated as 1.1 eV were measured as 0.16 and 0.30 eV, and one calculated as −0.54 eV as 0.15 eV. HSE06, which hadn't been chosen beforehand, did better on the same five, with 0.37 eV in a value and 0.16 eV in a change. The barrier for electrons did worse than predicting no change, with a mean error of 1.2 eV on six junctions, whose values were derived from valence offsets and gaps, or from tunnelling fits that their authors call underestimates (Kim et al., 2017 and 2019; Cho et al., 2021). Alloys and the gaps are unchecked.", "properties": {"barrier for holes": {"bar": "missed, with too few cases, an error in a change of 0.43 eV, against a bar of 0.35 and 0.73 for predicting no change, and an error in a value of 0.58 eV, against a bar of 0.17", "least_change_taken_as_resolved": "0.75 eV"}}, "failed": {"barrier for electrons": "an error in a change of 0.83 eV, against a bar of 0.13 and 0.27 for predicting no change"}}, "warnings": "An alloy is one small ordered cell, the interfaces are undoped, and the atoms don't vibrate. Whether a layer could be grown, or would relax its strain, separate or take another structure, is untested. Each bulk layer keeps a centre of inversion, so a ferroelectric is calculated unpolarised. The superlattice's free planes can polarise. In five junctions with a titanate, barring their moves in the plane changed the r²SCAN line-up by up to 0.05 eV. Relaxed in the DFT code's r²SCAN, eleven alloys' lattice constants lay from 0.1% below to 0.8% above the interpolated ones, so an alloy's strains can be out by that much. Two B cations in equal amounts are in rock-salt order, whose gap may be far from a random alloy's. The layers share an AO plane at one interface and a BO₂ plane at the other, and the barriers are the mean of the two. Those planes leave no charge even where the cations' valences differ, so any electron gas is left out.", "definitions": "The barrier for electrons is the second layer's conduction edge less the first's, and that for holes is the first's valence edge less the second's. Of the four methods, the last is the result, and the only one that the check against measurements speaks of. The substrate only sets the lattice in the plane. Strain is positive under tension, against a lattice that in an alloy is interpolated linearly between calculated ones.", "barriers_from_the_first_layer_into_the_second_eV": {"r²SCAN": {"electrons": -0.968, "holes": 0.337}, "HSE06": {"electrons": -0.737, "holes": 0.59}, "dielectric-dependent hybrid": {"electrons": -0.784, "holes": 0.495}, "that hybrid with spin–orbit coupling": {"electrons": -0.439, "holes": 0.482}}, "calculated_alignment": "staggered (type II)", "layers": [{"material": "PbHf₀.₇₅Ge₀.₂₅O₃", "is_an_ordered_model_of_an_alloy": true, "strains_along_the_cell_vectors_in_the_plane_percent": [-1.28, -1.28], "principal_strains_in_the_plane_percent": [-1.28, -1.28], "strain_along_the_growth_percent": 1.6, "mean_bonds_A": {"Hf–O": 2.074, "Ge–O": 1.93}, "mean_B_O_B_angles_degrees": {"in the plane": 163.5, "across the plane": 170.2}, "electronic_permittivity_r2scan": 5.84, "share_of_exact_exchange": 0.171, "orbitals_of_the_edges_r2scan": {"valence": {"O 2p": 0.755, "Pb 6s": 0.238}, "conduction": {"O 2s": 0.146, "O 2p": 0.046, "Hf 5s": 0.009, "Hf 5d": 0.03, "Pb 6p": 0.767}}, "gap_eV": {"r²SCAN": 2.805, "HSE06": 3.37, "dielectric-dependent hybrid": 3.501, "that hybrid with spin–orbit coupling": 3.153}, "structure_before_relaxing_A": {"symbols": ["O", "O", "O", "O", "O", "O", "O", "O", "O", "O", "O", "O", "Hf", "Hf", "Hf", "Ge", "Pb", "Pb", "Pb", "Pb"], "cell": [[5.645, 0.0, 0.0], [0.0, 5.645, 0.0], [0.0, 0.0, 8.149586]], "positions": [[1.270125, 1.552375, -0.203726], [4.092625, 1.270125, 0.203726], [1.552375, 4.374875, -0.203726], [4.374875, 4.092625, 0.203726], [0.282268, 0.0, 2.037397], [2.540232, 2.8225, 2.037397], [1.270125, 1.552375, 4.27852], [4.092625, 1.270125, 3.871067], [1.552375, 4.374875, 4.27852], [4.374875, 4.092625, 3.871067], [-0.282268, 0.0, 6.11219], [3.104768, 2.8225, 6.11219], [0.0, 0.0, 0.0], [2.8225, 2.8225, 0.0], [0.0, 0.0, 4.074793], [2.8225, 2.8225, 4.074793], [2.8225, 0.0, 2.037397], [0.0, 2.8225, 2.037397], [2.8225, 0.0, 6.11219], [0.0, 2.8225, 6.11219]]}, "structure_after_relaxing_A": {"symbols": ["O", "O", "O", "O", "O", "O", "O", "O", "O", "O", "O", "O", "Hf", "Hf", "Hf", "Ge", "Pb", "Pb", "Pb", "Pb"], "cell": [[5.645, 0.0, 0.0], [0.0, 5.645, 0.0], [0.001086, -0.037653, 8.216544]], "positions": [[1.078881, 1.712204, 8.083856], [3.889635, 1.071938, 0.013223], [1.75645, 4.535409, 8.203321], [4.567205, 3.895143, 0.132688], [0.126748, 0.106394, 2.061696], [2.694088, 2.688187, 2.139664], [1.50503, 1.427878, 4.24575], [4.202724, 1.490221, 4.094736], [1.443361, 4.117126, 4.121808], [4.141056, 4.179469, 3.970794], [5.519337, -0.144047, 6.154849], [2.951998, 2.919161, 6.07688], [0.0, -0.0, -0.0], [2.8225, 2.8225, -0.0], [0.000543, -0.018826, 4.108272], [2.823043, 2.803674, 4.108272], [2.809035, 0.051725, 2.11508], [0.045257, 2.791746, 2.136499], [2.837051, -0.089378, 6.101464], [-0.044171, 2.815601, 6.080045]]}}, {"material": "BaTiO₃", "is_an_ordered_model_of_an_alloy": false, "strains_along_the_cell_vectors_in_the_plane_percent": [-0.07, -0.07], "principal_strains_in_the_plane_percent": [-0.07, -0.07], "strain_along_the_growth_percent": 0.05, "mean_bonds_A": {"Ti–O": 1.997}, "mean_B_O_B_angles_degrees": {"in the plane": 180.0, "across the plane": 180.0}, "electronic_permittivity_r2scan": 6.04, "share_of_exact_exchange": 0.166, "orbitals_of_the_edges_r2scan": {"valence": {"O 2p": 1.0}, "conduction": {"Ti 3d": 1.0}}, "gap_eV": {"r²SCAN": 2.173, "HSE06": 3.222, "dielectric-dependent hybrid": 3.213, "that hybrid with spin–orbit coupling": 3.196}, "structure_before_relaxing_A": {"symbols": ["O", "O", "O", "O", "O", "O", "O", "O", "O", "O", "O", "O", "Ti", "Ti", "Ti", "Ti", "Ba", "Ba", "Ba", "Ba"], "cell": [[5.645, 0.0, 0.0], [0.0, 5.645, 0.0], [0.0, 0.0, 7.991396]], "positions": [[1.270125, 1.552375, -0.199807], [4.092625, 1.270125, 0.199807], [1.552375, 4.374875, -0.199807], [4.374875, 4.092625, 0.199807], [0.282218, 0.0, 1.997849], [2.540282, 2.8225, 1.997849], [1.270125, 1.552375, 4.195505], [4.092625, 1.270125, 3.795891], [1.552375, 4.374875, 4.195505], [4.374875, 4.092625, 3.795891], [-0.282218, 0.0, 5.993547], [3.104718, 2.8225, 5.993547], [0.0, 0.0, 0.0], [2.8225, 2.8225, 0.0], [0.0, 0.0, 3.995698], [2.8225, 2.8225, 3.995698], [2.8225, 0.0, 1.997849], [0.0, 2.8225, 1.997849], [2.8225, 0.0, 5.993547], [0.0, 2.8225, 5.993547]]}, "structure_after_relaxing_A": {"symbols": ["O", "O", "O", "O", "O", "O", "O", "O", "O", "O", "O", "O", "Ti", "Ti", "Ti", "Ti", "Ba", "Ba", "Ba", "Ba"], "cell": [[5.645, 0.0, 0.0], [0.0, 5.645, 0.0], [0.0, 0.0, 7.991631]], "positions": [[1.411243, 1.411271, 7.991573], [4.233743, 1.411229, 5.9e-05], [1.411257, 4.233771, 7.991573], [4.233757, 4.233729, 5.9e-05], [8.1e-05, -2e-06, 1.997908], [2.822419, 2.822498, 1.997908], [1.411243, 1.411271, 3.995874], [4.233743, 1.411229, 3.995757], [1.411257, 4.233771, 3.995874], [4.233757, 4.233729, 3.995757], [5.644919, 2e-06, 5.993723], [2.822581, 2.822502, 5.993723], [-0.0, -0.0, 0.0], [2.8225, 2.8225, 0.0], [-0.0, -0.0, 3.995816], [2.8225, 2.8225, 3.995816], [2.822498, 1e-06, 1.997908], [2e-06, 2.822501, 1.997908], [2.822502, -1e-06, 5.993723], [-2e-06, 2.822499, 5.993723]]}}], "superlattice": {"thicknesses_A": {"BaTiO₃": 22.0, "PbHf₀.₇₅Ge₀.₂₅O₃": 26.7}, "atoms_held": [1, 3, 6, 8, 11, 14, 17, 20, 23, 26, 29, 31, 34, 36, 39, 42, 45, 48, 51, 53, 56, 59, 63, 66, 70, 73, 76, 79, 82, 85, 89, 92, 95, 98, 102, 105, 108, 111, 115, 118], "structure_before_relaxing_A": {"symbols": ["O", "O", "O", "O", "O", "O", "O", "O", "O", "O", "O", "O", "O", "O", "O", "O", "O", "O", "O", "O", "O", "O", "O", "O", "O", "O", "O", "O", "O", "O", "O", "O", "O", "Ti", "Ti", "Ti", "Ti", "Ti", "Ti", "Ti", "Ti", "Ti", "Ti", "Ti", "Ba", "Ba", "Ba", "Ba", "Ba", "Ba", "Ba", "Ba", "Ba", "Ba", "Ba", "O", "O", "O", "O", "O", "O", "O", "O", "O", "O", "O", "O", "O", "O", "O", "O", "O", "O", "O", "O", "O", "O", "O", "O", "O", "O", "O", "O", "O", "O", "O", "O", "O", "O", "O", "O", "O", "O", "O", "Hf", "Hf", "Hf", "Hf", "Hf", "Hf", "Hf", "Hf", "Hf", "Hf", "Ge", "Ge", "Ge", "Pb", "Pb", "Pb", "Pb", "Pb", "Pb", "Pb", "Pb", "Pb", "Pb", "Pb", "Pb", "Pb"], "cell": [[5.645, 0.0, 0.0], [0.0, 5.645, 0.0], [0.003529, -0.122372, 48.680753]], "positions": [[1.414772, 1.288899, 48.680695], [1.411243, 1.411271, 7.991573], [1.411243, 1.411271, 15.983204], [4.233743, 1.411229, 7.99169], [4.233743, 1.411229, 15.983321], [1.414786, 4.111399, 48.680695], [1.411257, 4.233771, 7.991573], [1.411257, 4.233771, 15.983204], [4.233757, 4.233729, 7.99169], [4.233757, 4.233729, 15.983321], [5.645081, -2e-06, 1.997908], [5.645081, -2e-06, 9.989539], [5.645081, -2e-06, 17.98117], [2.822419, 2.822498, 1.997908], [2.822419, 2.822498, 9.989539], [2.822419, 2.822498, 17.98117], [1.411243, 1.411271, 3.995874], [1.411243, 1.411271, 11.987505], [1.411243, 1.411271, 19.979136], [4.233743, 1.411229, 3.995757], [4.233743, 1.411229, 11.987388], [4.233743, 1.411229, 19.979019], [1.411257, 4.233771, 3.995874], [1.411257, 4.233771, 11.987505], [1.411257, 4.233771, 19.979136], [4.233757, 4.233729, 3.995757], [4.233757, 4.233729, 11.987388], [4.233757, 4.233729, 19.979019], [5.644919, 2e-06, 5.993723], [5.644919, 2e-06, 13.985354], [2.822581, 2.822502, 5.993723], [2.822581, 2.822502, 13.985354], [2.822581, 2.822502, 21.976985], [0.0, -0.0, -0.0], [5.645, -0.0, 7.991631], [5.645, -0.0, 15.983262], [2.8225, 2.8225, 7.991631], [2.8225, 2.8225, 15.983262], [5.645, -0.0, 3.995816], [5.645, -0.0, 11.987447], [5.645, -0.0, 19.979078], [2.8225, 2.8225, 3.995816], [2.8225, 2.8225, 11.987447], [2.8225, 2.8225, 19.979078], [2.822498, 1e-06, 1.997908], [2.822498, 1e-06, 9.989539], [2.822498, 1e-06, 17.98117], [5.645002, 2.822501, 1.997908], [5.645002, 2.822501, 9.989539], [5.645002, 2.822501, 17.98117], [2.822502, -1e-06, 5.993723], [2.822502, -1e-06, 13.985354], [5.644998, 2.822499, 5.993723], [5.644998, 2.822499, 13.985354], [5.644998, 2.822499, 21.976985], [1.078067, 1.740444, 23.898433], [1.079153, 1.702791, 32.114977], [1.080239, 1.665138, 40.331521], [3.889907, 1.062525, 24.044344], [3.890993, 1.024872, 32.260888], [3.892079, 0.987219, 40.477432], [3.889635, 1.071938, 0.013223], [1.755636, 4.563649, 24.017898], [1.756722, 4.525996, 32.234442], [1.757808, 4.488343, 40.450986], [4.567477, 3.88573, 24.163809], [4.568563, 3.848077, 32.380353], [4.569649, 3.810424, 40.596897], [4.567205, 3.895143, 0.132688], [0.12702, 0.096981, 26.092817], [0.128106, 0.059328, 34.309361], [0.129192, 0.021675, 42.525905], [2.69436, 2.678774, 26.170785], [2.695446, 2.641121, 34.387329], [2.696532, 2.603468, 42.603873], [1.505302, 1.418465, 28.276871], [1.506388, 1.380812, 36.493415], [1.507474, 1.343159, 44.709959], [4.202996, 1.480808, 28.125857], [4.204082, 1.443155, 36.342401], [4.205168, 1.405502, 44.558945], [1.443633, 4.107713, 28.152929], [1.444719, 4.07006, 36.369473], [1.445805, 4.032407, 44.586017], [4.141328, 4.170056, 28.001915], [4.142414, 4.132403, 36.218459], [4.1435, 4.09475, 44.435003], [5.518523, 5.529193, 21.969426], [5.519609, 5.49154, 30.18597], [5.520695, 5.453887, 38.402514], [5.521781, 5.416234, 46.619058], [2.95227, 2.909748, 30.108001], [2.953356, 2.872095, 38.324545], [2.954442, 2.834442, 46.541089], [5.645272, -0.009413, 24.031121], [5.646358, -0.047066, 32.247665], [5.647444, -0.084719, 40.464209], [2.822772, 2.813087, 24.031121], [2.823858, 2.775434, 32.247665], [2.824944, 2.737781, 40.464209], [2.8225, 2.8225, -0.0], [5.645815, -0.028239, 28.139393], [5.646901, -0.065892, 36.355937], [5.647987, -0.103545, 44.572481], [2.823315, 2.794261, 28.139393], [2.824401, 2.756608, 36.355937], [2.825487, 2.718955, 44.572481], [2.809307, 0.042312, 26.146201], [2.810393, 0.004659, 34.362745], [2.811479, -0.032994, 42.579289], [0.045529, 2.782333, 26.16762], [0.046615, 2.74468, 34.384164], [0.047701, 2.707027, 42.600708], [2.836237, 5.583862, 21.916041], [2.837323, 5.546209, 30.132585], [2.838409, 5.508556, 38.349129], [2.839495, 5.470903, 46.565673], [5.601101, 2.806188, 30.111166], [5.602187, 2.768535, 38.32771], [5.603273, 2.730882, 46.544254]]}, "structure_after_relaxing_A": {"symbols": ["O", "O", "O", "O", "O", "O", "O", "O", "O", "O", "O", "O", "O", "O", "O", "O", "O", "O", "O", "O", "O", "O", "O", "O", "O", "O", "O", "O", "O", "O", "O", "O", "O", "Ti", "Ti", "Ti", "Ti", "Ti", "Ti", "Ti", "Ti", "Ti", "Ti", "Ti", "Ba", "Ba", "Ba", "Ba", "Ba", "Ba", "Ba", "Ba", "Ba", "Ba", "Ba", "O", "O", "O", "O", "O", "O", "O", "O", "O", "O", "O", "O", "O", "O", "O", "O", "O", "O", "O", "O", "O", "O", "O", "O", "O", "O", "O", "O", "O", "O", "O", "O", "O", "O", "O", "O", "O", "O", "O", "Hf", "Hf", "Hf", "Hf", "Hf", "Hf", "Hf", "Hf", "Hf", "Hf", "Ge", "Ge", "Ge", "Pb", "Pb", "Pb", "Pb", "Pb", "Pb", "Pb", "Pb", "Pb", "Pb", "Pb", "Pb", "Pb"], "cell": [[5.645, 0.0, 0.0], [0.0, 5.645, 0.0], [0.003529, -0.122372, 48.680753]], "positions": [[1.424107, 1.207313, 48.568961], [1.411243, 1.411271, 7.991573], [1.461021, 1.426696, 15.980665], [4.233743, 1.411229, 7.99169], [4.287481, 1.390392, 15.982845], [1.385328, 4.133425, 48.61245], [1.411257, 4.233771, 7.991573], [1.461392, 4.217108, 15.980591], [4.233757, 4.233729, 7.99169], [4.288162, 4.250892, 15.981227], [5.658865, -0.005683, 1.980519], [5.645081, -2e-06, 9.989539], [5.647048, -0.005644, 17.979759], [2.821417, 2.799257, 2.010383], [2.822419, 2.822498, 9.989539], [2.817775, 2.820995, 17.967815], [1.394211, 1.356525, 3.991616], [1.411243, 1.411271, 11.987505], [1.360386, 1.380018, 19.970602], [4.258779, 1.355556, 3.988301], [4.233743, 1.411229, 11.987388], [4.180349, 1.424905, 19.962218], [1.434886, 4.181681, 3.989191], [1.411257, 4.233771, 11.987505], [1.354006, 4.231768, 19.974815], [4.219604, 4.180778, 3.982517], [4.233757, 4.233729, 11.987388], [4.167392, 4.213816, 19.961209], [5.645796, -0.013805, 5.995347], [5.644919, 2e-06, 13.985354], [2.825555, 2.809311, 6.001101], [2.822581, 2.822502, 13.985354], [2.838355, 2.760461, 21.960878], [-0.028785, 0.03084, -0.032334], [5.645, 0.0, 7.991631], [5.551177, -0.000768, 15.972071], [2.8225, 2.8225, 7.991631], [2.724771, 2.823239, 15.989548], [5.647085, 0.105965, 3.98803], [5.645, 0.0, 11.987447], [5.761291, 0.005934, 19.954489], [2.82416, 2.927418, 3.983219], [2.8225, 2.8225, 11.987447], [2.91928, 2.844294, 19.989552], [2.820333, 0.019725, 1.983969], [2.822498, 1e-06, 9.989539], [2.828002, 0.003883, 17.975255], [5.649755, 2.850158, 1.985721], [5.645002, 2.822501, 9.989539], [5.641114, 2.821245, 17.966164], [2.823944, 0.017475, 6.001344], [2.822502, -1e-06, 13.985354], [5.64632, 2.840525, 6.001332], [5.644998, 2.822499, 13.985354], [5.683267, 2.839499, 21.924087], [1.103362, 1.711779, 24.095742], [1.079153, 1.702791, 32.114977], [1.084316, 1.657069, 40.361939], [3.910277, 1.07583, 24.037258], [3.890993, 1.024872, 32.260888], [3.89407, 0.990501, 40.49898], [4.29772, 1.368941, -0.047283], [1.712427, 4.514322, 23.995511], [1.756722, 4.525996, 32.234442], [1.760105, 4.491792, 40.425692], [4.5442, 3.912866, 24.173642], [4.568563, 3.848077, 32.380353], [4.57703, 3.800431, 40.573462], [4.311252, 4.245832, -0.056365], [0.003074, 0.044289, 26.108855], [0.128106, 0.059328, 34.309361], [0.151466, -0.122164, 42.535912], [2.764885, 2.709438, 26.223901], [2.695446, 2.641121, 34.387329], [2.711632, 2.684674, 42.600822], [1.513733, 1.418962, 28.256983], [1.506388, 1.380812, 36.493415], [1.528948, 1.297377, 44.642739], [4.205685, 1.477495, 28.153684], [4.204082, 1.443155, 36.342401], [4.194274, 1.396592, 44.509253], [1.445349, 4.107197, 28.169829], [1.444719, 4.07006, 36.369473], [1.43403, 4.017069, 44.616071], [4.135649, 4.186131, 28.061049], [4.142414, 4.132403, 36.218459], [4.164174, 4.065591, 44.511601], [5.512915, 5.642369, 21.928928], [5.515994, 5.497845, 30.19517], [5.520695, 5.453887, 38.402514], [5.690197, 5.438994, 46.641822], [2.940727, 2.887235, 30.120599], [2.953356, 2.872095, 38.324545], [2.910114, 2.682225, 46.475112], [5.6727, -0.007559, 24.042557], [5.646358, -0.047066, 32.247665], [5.638474, -0.078226, 40.46728], [2.829541, 2.825569, 24.1174], [2.823858, 2.775434, 32.247665], [2.820653, 2.739038, 40.460782], [2.816729, 2.8459, -0.133039], [5.671557, -0.024073, 28.151714], [5.646901, -0.065892, 36.355937], [5.592811, -0.064432, 44.589589], [2.834859, 2.803708, 28.168007], [2.824401, 2.756608, 36.355937], [2.806298, 2.723637, 44.548253], [2.897408, 0.060023, 26.179794], [2.810393, 0.004659, 34.362745], [2.743738, -0.062645, 42.585072], [0.037874, 2.80064, 26.185074], [0.046615, 2.74468, 34.384164], [0.007685, 2.797191, 42.600471], [2.972276, 5.742651, 21.904398], [2.861643, 5.567348, 30.135501], [2.838409, 5.508556, 38.349129], [2.628518, 5.641464, 46.567099], [5.606228, 2.8154, 30.125488], [5.602187, 2.768535, 38.32771], [5.564657, 2.899261, 46.569919]]}}, "run_times": ["r²SCAN relaxation of a strained layer in the DFT code, 4 runs (20 atoms): 31 to 106 s each on 16 vCPUs (AMD EPYC, Intel Xeon).", "r²SCAN bands and permittivity of a strained layer in the DFT code, 2 runs (20 atoms): 57 to 119 s each on 16 vCPUs (AMD EPYC).", "r²SCAN, HSE06, dielectric-dependent hybrid and spin–orbit levels of a strained layer in the DFT code, 2 runs (20 atoms): 189 to 236 s each on 16 vCPUs (AMD EPYC, Intel Xeon).", "r²SCAN relaxation of the superlattice (120 atoms): 513 s on 16 vCPUs (Intel Xeon)."]}